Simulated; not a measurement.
{"formula": "CaCd2As2", "space_group": "P-3m1", "property": "electronic permittivity and Born charges", "method": {"name": "HSE06 perturbation theory, with the ions held, on the structure from r²SCAN", "program": "dft", "known_error": "In our tests of HSE06 on 19 crystals without moments, the electronic permittivity was typically 2% from the measured one, and at worst 35% too low."}, "notes": ["The indices and the reflectance, at normal incidence, hold well below the gap and above the vibrations, and the polarisability is by Clausius and Mossotti's relation. A single permittivity is a mean over directions, and the single index and the reflectance follow from the mean electronic permittivity. The principal indices are listed lowest first, and the birefringence is their spread.", "Tensors have x along a and y in the plane of a and b, and a Born tensor is that of the atom at its site's listed position, with a row for each direction of the field.", "The structure's stability wasn't tested in HSE06."], "caution": "Some of these results are doubtful; see the notes after them.", "structure": {"cell": {"a": 4.408, "c": 7.197}, "sites": [["Ca", "1a", 0, 0, 0], ["Cd", "2d", "1/3", "2/3", 0.3661], ["As", "2d", "1/3", "2/3", 0.7625]], "relaxed_in": "r²SCAN", "starting_structure": "a measured one from the Crystallography Open Database"}, "values": {"electronic_permittivity": 11.0, "refractive_index": 3.31, "principal_refractive_indices": [3.271, 3.335, 3.335], "birefringence": 0.064, "reflectance_below_the_gap": 0.288, "electronic_polarisability_Å3_per_formula_unit": 22.2, "electronic_permittivity_tensor": [[11.1, 0, 0], [0, 11.1, 0], [0, 0, 10.7]], "born_charges_e": [{"site": "Ca", "mean": 2.74, "tensor": [[2.52, 0, 0], [0, 2.52, 0], [0, 0, 3.16]]}, {"site": "Cd", "mean": 2.04, "tensor": [[2.17, 0, 0], [0, 2.17, 0], [0, 0, 1.78]]}, {"site": "As", "mean": -3.41, "tensor": [[-3.43, 0, 0], [0, -3.43, 0], [0, 0, -3.36]]}]}, "ground_state": {"method": "r²SCAN", "program": "dft", "energy_above_hull_meV_per_atom": 0, "magnetic_order": "none"}, "notes_on_the_results": {"notes": ["Where the gap without exact exchange is narrow or closed, as it is here, HSE06's electronic permittivity can be far off.", "The remaining notes are on the crystal's structure and ground state.", "At its size, the gap in r²SCAN is typically 20 to 40% too narrow, by our tests, and can be under half the real one."]}, "run_times": {"this_property": ["HSE06 single point (5 atoms, 75 k-points): 14 s on 16 vCPUs (AMD EPYC).", "HSE06 DFPT permittivity and Born charges with their ground state (5 atoms, 75 k-points, 1,568-point k-mesh for the field's response in a reduced basis, 4,800-point k-mesh for the sum of the electric susceptibility, 18-point k-mesh for the exact exchange in that response): 6.7 min on 32 vCPUs (AMD EPYC).", "Together these used 3.6 vCPU-hours."]}}